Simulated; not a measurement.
{"formula": "YScAuIn", "space_group": "F-43m", "property": "orbital make-up of the electronic states", "method": {"name": "r²SCAN, with Löwdin's projections of the states", "program": "our DFT code", "known_error": "In our tests on 61 crystals, our DFT code and VASP agreed within 0.05 eV on a centre and 1 point on a share nine times in ten, but another choice of orbitals often changes a share by 10 to 60% of itself, and typically moves a centre by 0.1 eV, or by 0.3 for an early metal's d and 0.7 for a metal's p."}, "notes": ["Our DFT code projects the states on free atoms' orbitals, made orthogonal by Löwdin's method, and our own script averages over energy, so counts and shares are approximate.", "A shell's centre is the mean energy of the middle 80% of its filled states, over all its element's atoms, and its marks are the means around their 10% and 90% points. Its count includes its share of the bonds, so a formally empty shell has one too.", "Energies are from the Fermi level, and states are counted down to −12 eV, or −17 for Y 4d, Sc 3d, In 5s and In 5p. A shell may have gaps between its marks, so its centre is a mean and needn't be a level. Weight in a distant band can pull a mark far out, and the centre too.", "Densities of states are of both spins, and are converged to about 5%, except beside narrow peaks and in dips. Those at the Fermi level are averaged over about 0.1 eV, so beside a steep edge they take in its tail.", "The rest of the states lies in shells that aren't named, such as most elements' outer s, or in no orbital, as between the atoms. Most metals' empty p shells aren't projected on, so their neighbours' counts and shares take in part of that weight.", "The d shells of Y and Sc are wide enough to take in part of the neighbours' states, so their weight in the filled states and at the Fermi level can be too high.", "These states are calculated without spin–orbit coupling, which would split Au 5d and In 5p."], "values": {"filled_shells": {"Y 4d": {"electrons_per_atom": 2.2, "centre_eV": -2.52, "lower_mark_eV": -5.7, "upper_mark_eV": -0.4}, "Sc 3d": {"electrons_per_atom": 1.7, "centre_eV": -1.91, "lower_mark_eV": -5.2, "upper_mark_eV": -0.2}, "Au 5d": {"electrons_per_atom": 9.6, "centre_eV": -4.88, "lower_mark_eV": -5.2, "upper_mark_eV": -4.1}, "In 5s": {"electrons_per_atom": 1.3, "centre_eV": -5.96, "lower_mark_eV": -7.3, "upper_mark_eV": -3.2}, "In 5p": {"electrons_per_atom": 2.8, "centre_eV": -2.13, "lower_mark_eV": -5.2, "upper_mark_eV": -0.5}}, "states_at_the_fermi_level_per_eV_per_atom": 0.55, "mean_states_per_eV_per_atom_in_ranges_from_the_fermi_level": {"−1.5 to 0 eV": 0.58, "−0.3 to 0 eV": 0.45, "0 to 0.3 eV": 1.04, "0 to 1.5 eV": 1.17}, "shares_at_the_fermi_level_percent": {"Sc 3d": 45, "Y 4d": 30, "In 5p": 9, "Au 5d": 5, "In 5s": 1, "the rest": 11}, "states_at_the_fermi_level_per_eV_per_atom_of_its_element": {"Y 4d": 0.66, "Sc 3d": 0.98, "Au 5d": 0.1, "In 5s": 0.022, "In 5p": 0.19}}, "structure": {"cell": {"a": 7.165}, "sites": [["Y", "4a", 0, 0, 0], ["Sc", "4b", 0.5, 0.5, 0.5], ["Au", "4c", 0.25, 0.25, 0.25], ["In", "4d", 0.75, 0.75, 0.75]], "relaxed_in": "r²SCAN", "starting_structure": "a calculated one from the Alexandria database"}, "ground_state": {"method": "r²SCAN", "program": "our DFT code", "energy_above_hull_meV_per_atom": 88, "magnetic_order": "none"}, "notes_on_the_results": {"notes": ["Within 1.5 eV of the Fermi level the density of states, per eV and atom and averaged over about 0.1 eV, is highest (1.86) at +0.85 eV. Within 1.5 eV of the Fermi level it is lowest (0.30) at +0.55 eV."]}, "run_times": {"this_property": ["Our DFT code, r²SCAN single point with density of states (4 atoms, 9×9×9 k-mesh, 16×16×16 k-mesh for the density of states): 25 s on 4 vCPUs (Intel Xeon)."]}}